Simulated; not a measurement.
{"formula": "Mg3Bi", "space_group": "Pm-3m", "property": "plasma frequency and Fermi velocity", "method": {"name": "r²SCAN", "program": "The DFT code and BoltzTraP2 26.3.1", "known_error": "In our tests on 28 metals, its plasma frequencies missed the measured ones by 13% in the median and were mostly too high, most of all in the magnets Fe and FeSn, at 1.7 and 2.6 times the measured."}, "notes": ["BoltzTraP2 interpolated the bands from 506 irreducible k-points. The sums over the Fermi surface are at 300 K, without spin–orbit coupling. The plasma frequency is Drude's, unscreened. All electrons are taken to have one mean free path λ, which isn't calculated. Correlations that make electrons heavier are left out."], "caution": "The crystal's structure or ground state is in some doubt; see the notes after the results.", "values": {"plasma_frequency_eV": 7.1, "rms_fermi_velocity_1e5_m_per_s": 11.4, "resistivity_times_mean_free_path_1e-16_ohm_m2": 11.3}, "structure": {"cell": {"a": 4.578}, "sites": [["Mg", "3c", 0, 0.5, 0.5], ["Bi", "1a", 0, 0, 0]], "relaxed_in": "r²SCAN", "starting_structure": "a calculated one from the Materials Project"}, "ground_state": {"method": "r²SCAN", "program": "dft", "energy_above_hull_meV_per_atom": 94, "magnetic_order": "none"}, "notes_on_the_results": {"notes": ["On their own k-mesh, these sums have 0.35 states per eV and atom at the Fermi level.", "The remaining notes are on the crystal's structure and ground state.", "Learned potentials relaxed some other structures of this formula and put them higher, and DFT didn't calculate them, so one may still be lower."]}, "run_times": {"this_property": ["r²SCAN single point with band energies, 7 runs (4 atoms, 500 k-points): from 6 s (bands at 40 k-points) to 15 s (bands at 506 k-points) on 4 vCPUs (AMD EPYC), summing to 59 s.", "BoltzTraP2, band interpolation and Boltzmann transport, 4 runs (4 atoms, 4 bands): from 9 s (204 irreducible k-points) to 11 s (91 irreducible k-points) on 4 vCPUs (AMD EPYC), summing to 40 s.", "Together these used 6.6 vCPU-minutes."]}}